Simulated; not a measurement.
{"formula": "Fe5Co24", "space_group": "I-43m", "property": "relaxed structure and formation energy", "method": {"name": "r²SCAN", "program": "dft", "known_error": "On magnetic metals in our tests, it missed measured formation enthalpies by 0.08 eV per atom and volumes by 2% on average. Its competing phases and elements may have used any of our builds. Put on one zero, their energies agreed within 0.13 meV per atom in nine of ten, but about one magnetic run in fifty ended in another state."}, "notes": ["A learned potential took the relaxation's first steps, and DFT finished it. No distortion of lower symmetry was looked for, except any that an order of spins or orbitals brings, so the crystal may be unstable against one.", "The hull is built from a list of measured and predicted phases of these elements, in the same method. Most of those were relaxed by a learned potential and then loosely by DFT, which in a few left the potential's cell as it was.", "In our tests the cohesive energies of 22 transition metals missed by 0.4 eV per atom on average, and a compound carries its elements' errors in proportion.", "The states at the Fermi level are averaged over about 0.1 eV.", "A label such as Fe1 counts that element's sites, in the structure's order.", "The formation energy is relative to ferromagnetic bcc Fe and ferromagnetic fcc Co (lower in r²SCAN than its usual form).", "Our list of phases has no other structure of this formula, so none was compared.", "r²SCAN puts the magnetic metals Cr, Fe and Co too low in energy beside many of their compounds, so one that has been made can seem unstable, most of all where that element is among its competing phases. In our tests, the formation energies of CoSb, Co₂P, Zr₂Co, HfCo₂, FeGe, FeSi and Cr₃Si lay about 0.1 to 0.2 eV per atom above measured ones, but those of Pt's alloys with Cr or Fe (CrPt₃, FePt, FePt₃ and Fe₃Pt) lay about as far below.", "r²SCAN can give a metal moments that are too large, or that the real one lacks, and can choose the wrong order."], "structure": {"cell": {"a": 8.614}, "sites": [["Fe", "2a", 0, 0, 0], ["Fe", "8c", 0.1833, 0.1833, 0.1833], ["Co", "24g", 0.0912, 0.0912, 0.7171], ["Co", "24g", 0.1419, 0.1419, 0.4592]], "relaxed_in": "r²SCAN", "before_relaxation": {"source": "a calculated one from the Alexandria database", "space_group": "I-43m", "cell": {"a": 8.655}, "sites": [["Fe", "2a", 0, 0, 0], ["Fe", "8c", 0.1819, 0.1819, 0.1819], ["Co", "24g", 0.0911, 0.0911, 0.7178], ["Co", "24g", 0.1424, 0.1424, 0.4597]]}}, "values": {"formation_energy_eV_per_atom": -0.015, "energy_above_hull_meV_per_atom": 61, "cohesive_energy_eV_per_atom": 4.73, "band_gap_eV": 0.0, "states_at_fermi_level_per_eV_per_atom": 0.93, "unenhanced_sommerfeld_coefficient_mJ_per_K2_per_mol_of_atoms": 2.2, "density_g_per_cm3": 8.8, "volume_Å3_per_atom": 11.02, "magnetic_order": "ferromagnetic", "kind_of_order_is_decided_in_this_method": true, "net_moment_μB_per_formula_unit": 57.86, "dimensions_of_bonding": 3, "is_polar": false, "nearest_neighbours_Å": {"Co–Co": 2.22, "Fe–Co": 2.43}, "neighbours": {"Fe1": "12 Co at 2.68 Å and 4 Fe at 2.74 Å", "Fe2": "15 Co at 2.43 to 2.87 Å and 1 Fe at 2.74 Å", "Co1": "8 Co at 2.22 to 2.56 Å and 4 Fe (2 at 2.64, 1 at 2.68 and 1 at 2.76 Å) [distorted icosahedron]", "Co2": "11 Co at 2.31 to 2.59 Å and 2 Fe at 2.43 and 2.87 Å"}, "lowest_mixture_of_other_formulas": [{"formula": "Co", "share_of_atoms": 0.598}, {"formula": "Fe3Co4", "space_group": "I4/mmm", "share_of_atoms": 0.402, "formation_energy_eV_per_atom": -0.189, "structure_is_from": "Alexandria"}], "energy_above_that_mixture_meV_per_atom": 61}, "run_times": {"relaxation_and_ground_state": ["The learned potential PET-OMat, first guess at the structure, which DFT may not use (29 atoms): 9 s on 4 vCPUs (Intel Xeon).", "r²SCAN single point, 16 runs: from 29 s (29 atoms, 6×6×6 k-mesh, light settings) to 5.2 min (58 atoms, 108 k-points, spin-polarised, light settings) on 4 vCPUs, summing to 34 min.", "r²SCAN single point, 4 runs (spin-polarised): from 35 s (29 atoms, 7×7×7 k-mesh) to 57 s (58 atoms, 108 k-points, light settings) on 16 vCPUs (AMD EPYC), summing to 3.4 min.", "r²SCAN single point, 2 runs (spin-polarised): 4 s (58 atoms, 108 k-points, light settings) and 7 s (29 atoms, 256 k-points) on one H100 GPU.", "r²SCAN relaxation, 2 runs (29 atoms, 5×5×5 k-mesh, spin-polarised): 1.9 min (5 steps) and 5.7 min (7 steps) on 4 vCPUs.", "r²SCAN single point, with its SCF unconverged (29 atoms, 6×6×6 k-mesh, spin-polarised, light settings): 53 min on 4 vCPUs (AMD EPYC 9R05).", "r²SCAN single point (29 atoms, 6×6×6 k-mesh, spin-polarised, light settings): 4.1 min on one H100 GPU.", "r²SCAN single point with band energies (29 atoms, 7×7×7 k-mesh, bands at 47 k-points, spin-polarised): 4.3 min on 4 vCPUs (Intel Xeon 6975P-C).", "Together these used 7.5 vCPU-hours and 4.3 min of an H100."]}}